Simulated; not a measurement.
{"formula": "SrCaMg2Sn2", "space_group": "P3m1", "property": "Mössbauer parameters", "of": {"nucleus": "119Sn"}, "method": {"name": "r²SCAN", "program": "dft", "known_error": "In our tests its isomer shifts missed 27 measured ones by 0.12 mm/s on average, and its splittings were typically a quarter off, and too large for tin(II)."}, "notes": ["The parameters are for atoms at rest. Velocities are for the γ ray of 23.87 keV. The splitting has the sign of eQVzz, for the excited level's tabulated quadrupole moment Q of −132 mb (Stone, IAEA, INDC(NDS)-0833, 2021). A site's number counts its element's sites in the structure's order.", "The isomer shift is against CaSnO₃ or SnO₂, from the density at the nucleus by a straight line that is fitted to the measured shifts of 27 sites. How well it ranks similar crystals hasn't been tested.", "Spin–orbit coupling is left out, which can move the gradients at and beside Sn. In our tests it moved some heavy elements' by next to nothing, and Bi's in Bi₂Se₃ by over half."], "structure": {"cell": {"a": 4.947, "c": 8.018}, "sites": [["Sr", "1a", 0, 0, 0], ["Ca", "1a", 0, 0, 0.4978], ["Mg", "1b", "1/3", "2/3", 0.3001], ["Mg", "1c", "2/3", "1/3", 0.7656], ["Sn", "1b", "1/3", "2/3", 0.7003], ["Sn", "1c", "2/3", "1/3", 0.2206]], "relaxed_in": "r²SCAN", "starting_structure": "a calculated one from the Open Quantum Materials Database"}, "values": {"sites": {"Sn1": {"isomer_shift_mm_per_s": 1.75, "quadrupole_splitting_mm_per_s": -0.16, "Vzz_1e21_V_per_m2": 1.89, "asymmetry": 0, "Vzz_axis": "along c (towards a neighbouring Mg)"}, "Sn2": {"isomer_shift_mm_per_s": 1.82, "quadrupole_splitting_mm_per_s": -0.43, "Vzz_1e21_V_per_m2": 5.13, "asymmetry": 0, "Vzz_axis": "along c"}}, "mean_isomer_shift_mm_per_s": 1.79}, "ground_state": {"method": "r²SCAN", "program": "dft", "energy_above_hull_meV_per_atom": 50, "magnetic_order": "none"}, "notes_on_the_results": {"notes": ["By Löwdin's projections, Sn1's valence shell holds 1.50 s and 3.95 p electrons, of which the p orbital along the axis of Vzz holds 1.31 electrons, and the two across it 1.32 each on average; Sn2's valence shell holds 1.48 s and 3.84 p electrons, of which the p orbital along the axis of Vzz holds 1.25 electrons, and the two across it 1.30 each on average. These counts move charge from anions to cations, so they compare only between sites with like neighbours, and to about 0.03 electron. In our tests an imbalance of under 0.2 electron followed the gradient poorly. In a few test crystals an s electron was worth about +3.6 mm/s of shift, and a p electron −0.4."]}, "run_times": {"this_property": ["r²SCAN single point with electric field gradients (6 atoms, 2,890 k-points): 15 s on 16 vCPUs (AMD EPYC).", "r²SCAN single point with electric field gradients (6 atoms, 1,352 k-points): 25 s on 4 vCPUs (AMD EPYC).", "r²SCAN single point (6 atoms, 600 k-points): 19 s on 4 vCPUs (AMD EPYC).", "Together these used 6.9 vCPU-minutes."]}}